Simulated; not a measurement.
{"formula": "Cs3RuF7", "space_group": "P4/mbm", "property": "electric field gradients and quadrupole couplings", "method": {"name": "r²SCAN", "program": "dft", "known_error": "In our tests on 74 crystals, none a known magnet or with a U, 83 quadrupole couplings lay typically 10% from the measured ones, but small ones can be far off, and in four salts with nearly degenerate d orbitals Fe's Mössbauer splittings were mostly 1.6 to 3 times too large."}, "notes": ["The gradients are for atoms at rest. Vzz is the tensor's principal value of largest size. A coupling is the size of eQVzz/h, for the isotope's tabulated quadrupole moment Q (Stone, IAEA, INDC(NDS)-0833, 2021). A site's number counts its element's sites in the structure's order.", "The gradients are those of the magnetic state, whose order, uneven filling of the orbitals or slight distortion can give a site a gradient or an asymmetry that the structure's symmetry forbids. Where it makes a site's atoms differ, the largest is given. An NQR line leaves out the hyperfine field of that order, which would split it.", "The remaining notes are on the crystal's structure and ground state.", "r²SCAN can choose the wrong magnetic order, or give one to a crystal that really has none."], "caution": "The crystal's structure or ground state is in some doubt; see the notes after the results.", "structure": {"cell": {"a": 8.484, "c": 6.255}, "sites": [["Cs", "2a", 0, 0, 0], ["Cs", "4h", 0.1892, 0.6892, 0.5], ["Ru", "2d", 0, 0.5, 0], ["F", "2b", 0, 0, 0.5], ["F", "4g", 0.162, 0.662, 0], ["F", "8k", 0.3866, 0.8866, 0.2159]], "relaxed_in": "r²SCAN", "starting_structure": "a calculated one from the Alexandria database"}, "values": {"sites": {"Cs1": {"Vzz_1e21_V_per_m2": -3.88, "asymmetry": 0.0, "Vzz_axis": "along c (towards a neighbouring F)", "isotope": "133Cs", "quadrupole_coupling_size_MHz": 0.322, "highest_NQR_line_MHz": 0.069}, "Cs2": {"Vzz_1e21_V_per_m2": 2.11, "asymmetry": 0.42, "Vzz_axis": "at right angles to c", "isotope": "133Cs", "quadrupole_coupling_size_MHz": 0.175, "highest_NQR_line_MHz": 0.037}, "Ru": {"Vzz_1e21_V_per_m2": 25.6, "asymmetry": 0.05, "isotope": "101Ru", "quadrupole_coupling_size_MHz": 285, "highest_NQR_line_MHz": 85.5}, "F1": {"Vzz_1e21_V_per_m2": 0.3, "asymmetry": 0.0}, "F2": {"Vzz_1e21_V_per_m2": 13.1, "asymmetry": 0.44}, "F3": {"Vzz_1e21_V_per_m2": 12.7, "asymmetry": 0.17}}}, "ground_state": {"method": "r²SCAN", "program": "dft", "energy_above_hull_meV_per_atom": 0, "magnetic_order": "ferromagnetic", "kind_of_order_is_decided_in_this_method": false}, "notes_on_the_results": {"notes": ["The remaining notes are on the crystal's structure and ground state.", "The magnetic order is undecided, since the lowest states are too close to rank with confidence.", "The gap depends on the order: in r²SCAN and on the same k-points, another state, with opposed spins and no net moment, has a gap that is 0.06 eV wider.", "Without a U, the gap in r²SCAN of a compound with moments on an open d shell can be several times too narrow.", "The ground state leaves out spin–orbit coupling, which is strong on Ru, and can change or remove the moments, and with them the order and any gap."]}, "run_times": {"this_property": ["r²SCAN single point with electric field gradients (22 atoms, 150 k-points, spin-polarised): 17 s on 16 vCPUs (AMD EPYC)."]}}